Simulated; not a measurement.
{"formula": "Al2SbO6", "space_group": "P4_2/mnm", "property": "magnetic ground state among collinear orders", "method": {"name": "r²SCAN", "program": "dft", "known_error": "On oxides and halides that come out as metals without a U in our tests, it told rightly whether a magnet has a net moment or is an antiferromagnet in 25 of 44, and gave moments to 32 of 38 that have no magnetic order. Its competing phases and elements may have used any of our builds. Put on one zero, their energies agreed within 0.13 meV per atom in nine of ten, but about one magnetic run in fifty ended in another state."}, "notes": ["The moments are spins alone, and a site's is that within a sphere whose radius is about 0.4 of its atom's shortest bond.", "A label such as O1 counts that element's sites, in the structure's order.", "The values with spin–orbit coupling rest on a further run, with no atom moved and the spins started along c. All the others leave it out.", "r²SCAN can give a metal moments that are too large, or that the real one lacks, and can choose the wrong order."], "caution": "Some of these results are doubtful; see the notes after them.", "structure": {"cell": {"a": 4.488, "c": 8.794}, "sites": [["Al", "4e", 0, 0, 0.3355], ["Sb", "2a", 0, 0, 0], ["O", "4f", 0.3102, 0.3102, 0], ["O", "8j", 0.3, 0.3, 0.3267]], "relaxed_in": "r²SCAN", "starting_structure": "a calculated one from the Alexandria database"}, "values": {"magnetic_order": "ferromagnetic", "kind_of_order_is_decided_in_this_method": false, "net_moment_μB_per_formula_unit": 0.89, "magnetisation_T": 0.12, "site_moments_μB": {"O1": 0.09, "O2": 0.16}, "spin_polarisation_at_fermi_level_percent": -78, "with_spin_orbit": {"sizes_of_spin_moments_μB": {"O": 0.14}, "net_spin_moment_μB_per_formula_unit": 0.89}, "without_it_on_the_same_k_points": {"sizes_of_spin_moments_μB": {"O": 0.14}, "net_spin_moment_μB_per_formula_unit": 0.89}, "list_of_orders": [{"order": "parallel spins", "energy_meV_per_magnetic_atom": 0}, {"order": "no moments", "energy_meV_per_magnetic_atom": 5.0}]}, "ground_state": {"method": "r²SCAN", "program": "dft", "energy_above_hull_meV_per_atom": 108}, "notes_on_the_results": {"notes": ["By their coarse meshes of k-points, the list's energies can be several meV off.", "The polarisation is averaged over about 0.1 eV, and is negative since it favours the minority spin.", "The magnetic order is undecided, since a rougher run with opposed spins, which are slight within the atomic spheres, ended near or below parallel spins and wasn't followed up. The values are for the lowest of the other states.", "No state is clearly lower than this one, of those found from 32 collinear starts. The list's distances and energies, per O, are from rougher runs with fewer k-points, on the structure relaxed from parallel spins. With the two compared states relaxed and with the full k-points, the best other state lies 4.2 meV per O higher. One rougher run, whose opposed spins are slight within the atomic spheres, ended 3.0 meV per O above parallel spins, and isn't counted among the other states. So parallel spins may lead by less or not at all.", "It isn't a half-metal: the majority spin has a gap of 4.14 eV, but the Fermi level lies 0.24 eV below it. The crystal's carriers and moments are those of holes in its anions' p bands. A functional without exact exchange spreads such holes too far, and so can a hybrid on the same symmetric structure. A real crystal would probably trap them, on single anions or in bonds between two, and not be a magnetic metal."]}}